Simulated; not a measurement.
{"material": "amorphous Ti₅₀Bi₄₅Ge₅ oxide", "nominal_atomic_percent": {"Bi": 16.22, "Ge": 1.8, "O": 63.96, "Ti": 18.02}, "how_its_cells_were_made": "The learned potential PET-MAD-S 1.6 cooled 6 melts of about 99 atoms (starting temperature 3300 to 3800 K) at 74 to 84 K/ps, with its pressure corrected to DFT's, to 45% of their starting temperature, and then to 300 K in a few ps. VASP, in r²SCAN+rVV10 without spin, then relaxed each glass's atoms and volume at 0 K. Springs kept the hot anions from pairing. So fast a quench leaves more disorder than a real glass has, and the composition may really crystallise or unmix.", "cell": "Number 5 of 6. One cell's values scatter about the glass's.", "atoms_in_the_cell": {"Bi": 16, "Ge": 2, "O": 62, "Ti": 17}, "structure": {"method": "A learned potential's quench, last relaxed in r²SCAN+rVV10 by our DFT code.", "cubic_cell_side_angstrom": 11.065, "positions_angstrom": {"Bi": [[4.68, 7.52, 5.6], [7.64, 10.18, 11.0], [0.75, 2.0, 6.19], [0.01, 5.73, 1.51], [6.64, 3.76, 4.92], [10.14, 8.13, 8.55], [5.76, 4.96, 8.48], [5.36, 1.97, 1.59], [10.09, 10.44, 3.88], [2.1, 6.33, 9.32], [2.81, 2.1, 9.17], [3.36, 9.89, 10.63], [7.51, 10.05, 6.06], [8.07, 7.56, 2.86], [1.57, 9.54, 6.47], [9.04, 2.39, 2.29]], "Ge": [[11.06, 3.56, 10.22], [8.0, 2.35, 9.68]], "O": [[7.21, 9.87, 3.84], [6.99, 2.83, 2.91], [4.06, 0.27, 8.88], [3.5, 7.18, 10.61], [3.74, 8.83, 7.13], [9.74, 2.02, 9.83], [3.39, 4.9, 8.55], [1.73, 5.09, 2.68], [6.78, 8.0, 5.71], [9.38, 1.31, 4.07], [9.83, 4.16, 3.12], [5.52, 0.15, 5.95], [1.21, 8.5, 1.93], [11.02, 11.02, 2.09], [1.18, 2.33, 2.21], [1.2, 4.95, 10.7], [4.5, 9.2, 4.11], [10.92, 3.95, 8.5], [4.9, 2.54, 5.11], [3.34, 0.75, 0.59], [4.89, 5.73, 1.32], [10.01, 4.09, 0.46], [9.32, 8.92, 1.78], [8.4, 5.8, 4.63], [5.35, 6.97, 8.02], [6.5, 6.54, 10.44], [10.52, 10.24, 8.48], [4.83, 0.63, 3.19], [3.3, 6.91, 3.37], [3.17, 4.72, 4.64], [0.01, 6.43, 4.18], [9.75, 10.68, 10.93], [2.38, 10.7, 2.9], [0.8, 3.98, 4.91], [6.22, 9.62, 7.83], [1.89, 8.37, 4.71], [9.01, 5.57, 9.46], [8.18, 8.38, 9.19], [1.27, 0.93, 8.33], [5.7, 5.37, 3.88], [7.4, 3.56, 10.87], [7.56, 5.61, 7.28], [3.04, 0.04, 6.24], [7.11, 0.89, 9.9], [9.48, 3.58, 6.07], [1.14, 10.61, 10.98], [2.36, 1.9, 4.61], [8.56, 6.16, 1.35], [0.44, 10.96, 5.38], [3.81, 3.4, 2.58], [7.84, 3.21, 8.17], [10.95, 8.01, 10.64], [5.5, 8.96, 10.33], [9.99, 5.96, 6.69], [2.56, 2.92, 7.08], [1.01, 2.14, 10.58], [6.34, 8.24, 1.84], [5.03, 4.73, 6.51], [9.18, 8.48, 6.41], [6.48, 0.03, 1.49], [4.02, 8.97, 1.5], [2.17, 6.16, 6.37]], "Ti": [[10.96, 0.43, 9.73], [5.05, 7.34, 0.56], [2.68, 8.89, 2.96], [2.07, 3.35, 3.44], [4.09, 1.03, 4.85], [3.19, 4.57, 6.53], [4.55, 10.48, 7.33], [4.18, 5.24, 2.94], [8.33, 6.81, 6.13], [9.29, 4.5, 7.68], [8.01, 5.36, 10.88], [10.16, 4.82, 4.83], [10.88, 9.3, 0.84], [5.72, 9.88, 2.84], [6.37, 8.12, 8.97], [1.79, 6.27, 4.49], [1.64, 0.69, 1.58]]}}, "density": {"method": "The volume that VASP's r²SCAN+rVV10 gave after the learned potential's quench.", "known_error": "It was 4% from the measured density (root mean square) in 45 oxide glasses and dense films.", "g_per_cm3": 6.49}, "thermal_conductivity": {"method": "Calculated by the harmonic theory of Allen and Feldman, in r²SCAN+rVV10 without spin, by our plane-wave PAW DFT code. That relaxed the cell's atoms again at its volume, to 0.003 eV/Å, and found its force constants by perturbation theory, at 500 eV and Γ. They were interpolated to 4×4×4 wavevectors, with the long-ranged forces of the Born charges. A mode's diffusivity sums its couplings to the others by the heat flux, and we gave that sum's delta function a Gaussian's standard deviation of 1.1 meV, which is four spacings of the lower half of the modes. The modes have Bose–Einstein statistics, and the structure is frozen at every temperature. Anharmonicity, the long free paths of sound waves, any electrons' heat and a film's interfaces are left out.", "known_error": "It usually reads low, and it failed its check on films. For about 55 bulk oxide glasses at room temperature, it gave a median 0.8 of the measured value, and 0.65 to 1.1 for eight in ten. About a quarter of those were measured as diffusivities, which we multiplied by our own heat capacities. For 19 oxide and nitride films the median was 0.8 too, but that range was 0.5 to 1.6, and it predicted the changes between one laboratory's films no better than assuming none. In–Zn and In–Ga–Zn oxides read 0.45 to 0.75, and no oxide of Hf or Zr could be checked. Other temperatures are nearly unchecked, and the cold values can be much lower still, as Si₃N₄'s was at 100 K.", "cautions": ["Some of these results are doubtful; see the notes after them."], "at_300_k_w_per_m_k": 0.687, "along_x_y_and_z_at_300_k_w_per_m_k": [0.669, 0.709, 0.684], "by_temperature_w_per_m_k": {"100 K": 0.332, "150 K": 0.463, "200 K": 0.562, "250 K": 0.635, "300 K": 0.687, "400 K": 0.754, "500 K": 0.791, "600 K": 0.814}, "notes_on_the_results": {"cautions": ["In this cell, some interpolated modes away from Γ are imaginary, and are left out."]}}, "dielectric_response": {"method": "Perturbation theory in r²SCAN+rVV10 by our DFT code, on a shifted 2×2×2 mesh, with the ions' part from the harmonic modes at Γ. One soft mode can dominate that part in a cell.", "known_error": "These weren't themselves checked against measurements. In 356 oxide cells both constants were a median 2% above those of a method in VASP, whose static constant erred by about 25% against measured oxides. That one was 1.6 to 1.8 times too high for five of nine films with much La or Zr, and only 0.4 to 0.6 of the four highest measured constants, those of Nb₂O₅, SrTa₂O₆, LaLuO₃ and a bismuth borate.", "electronic_dielectric_constant": 5.29, "static_dielectric_constant": 45.9, "mean_born_charges_e": {"Bi": 4.31, "Ge": 3.87, "O": -2.62, "Ti": 5.03}}, "run_times": ["r²SCAN+rVV10 relaxation, perturbation theory with a field and Allen–Feldman sums in our DFT code (97 atoms): 605 s on 16 vCPUs (AMD EPYC)."]}